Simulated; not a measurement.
{"formula": "Ba3Zn3(TeO6)(PO4)2", "space_group": "P321", "property": "surface energy and band edges", "of": {"face": "(1 0 -1 0)", "termination": "O, with Ba at 0.60 Å beneath it as cut"}, "method": {"name": "r²SCAN on a slab, with HSE06 for the band edges that are marked so", "program": "dft", "known_error": "In our tests on ten faces, ionisation energies were on average 0.4 eV off in HSE06 and 0.8 in r²SCAN, and up to 1.1 and 1.7 too low (MgO), and seven faces' affinities 0.3 and 0.4 eV off on average, and up to 0.9 and 1.2; the surface energy is untested."}, "notes": ["The cut isn't flat, but goes round some atoms.", "The cut breaks 13.4 Ba–O (2.76 to 2.99 Å) and 4.5 Zn–O (2.04 Å) bonds per nm², for the two new faces together.", "The slab is bare and stoichiometric. A learned potential (PET-OMat) chose its cut and starting positions, from which r²SCAN relaxed it, with its middle held. A reconstruction may have been missed.", "The values leave out spin–orbit coupling.", "The remaining notes are on the crystal's structure and ground state.", "The gap in r²SCAN is typically 20 to 30% too narrow, by our tests."], "structure": {"cell": {"a": 8.486, "c": 5.294}, "sites": [["Ba", "3e", 0.438, 0, 0], ["Zn", "3f", 0.7657, 0, 0.5], ["P", "2d", "1/3", "2/3", 0.535], ["Te", "1a", 0, 0, 0], ["O", "2d", "1/3", "2/3", 0.2463], ["O", "6g", 0.0982, 0.2164, 0.207], ["O", "6g", 0.1879, 0.7069, 0.645]], "relaxed_in": "r²SCAN", "starting_structure": "a measured one from the Crystallography Open Database", "slab": {"atoms": 69, "thickness_A": 22.0, "surface_cell": {"a": 5.29, "b": 8.49, "gamma": 90.0}}}, "values": {"surface_energy_J_per_m2": 0.64, "ionisation_energy_eV": 5.66, "electron_affinity_eV": 1.92, "ionisation_energy_hse06_eV": 6.57, "electron_affinity_hse06_eV": 1.57, "gap_at_face_eV": 3.74, "tensile_surface_stress_averaged_over_directions_N_per_m": 0.2, "outer_atoms_move_out_from_slab_middle_A": {"O": -0.06}}, "ground_state": {"method": "r²SCAN", "program": "dft", "energy_above_hull_meV_per_atom": 0, "magnetic_order": "none"}, "run_times": {"this_property": ["The learned potential PET-OMat, first guess at the structure, which DFT may not use (23 atoms): 15 s on 4 vCPUs (AMD EPYC).", "The learned potential PET-OMat, screening and relaxations of candidate slabs, 6 runs: from 10 s (at most 128 atoms) to 8.2 min (at most 128 atoms, 13 faces) on 16 vCPUs, summing to 22 min.", "r²SCAN relaxation in a fixed cell, 2 runs (8 k-points, cell with vacuum): 34 s (46 atoms, 6 steps) and 47 s (69 atoms, 5 steps) on 16 vCPUs (AMD EPYC).", "r²SCAN single point, 12 runs: from 23 s (46 atoms, 12 k-points, cell with vacuum) to 24 min (207 atoms, 22 k-points, cell with vacuum) on 16 vCPUs (AMD EPYC), summing to 64 min.", "r²SCAN single point, 6 runs: from 27 s (23 atoms, 36 k-points) to 44 s (46 atoms, 6 k-points, cell with vacuum) on 4 vCPUs (AMD EPYC), summing to 3.4 min.", "r²SCAN single point with band energies (69 atoms, 12 k-points, bands at 22 k-points, cell with vacuum): 79 s on 16 vCPUs (AMD EPYC).", "r²SCAN single point with band energies, 2 runs (23 atoms, bands at 1 k-point): 14 s (18 k-points) and 16 s (36 k-points) on 4 vCPUs (AMD EPYC).", "HSE06 single point with band energies (23 atoms, 18 k-points, bands at 1 k-point): 20 s on 16 vCPUs (AMD EPYC).", "HSE06 single point (46 atoms, 6 k-points, cell with vacuum): 72 s on 16 vCPUs (AMD EPYC).", "Together these used 24 vCPU-hours.", "These runs were for 5 cuts of its faces together."]}}